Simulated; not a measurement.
{"formula": "Sc6NiSe2", "space_group": "P-62m", "property": "a calculation that gave no result", "of": {"calculation": "magnetocrystalline anisotropy", "settings": {"functional": "r2SCAN", "self-consistent": false}}, "method": {"name": "magnetocrystalline anisotropy, for the crystal as relaxed in r²SCAN", "program": "dft"}, "caution": "The crystal's structure or ground state is in some doubt; see the notes after the results.", "structure": {"cell": {"a": 7.467, "c": 3.651}, "sites": [["Sc", "3f", 0.4005, 0, 0], ["Sc", "3g", 0.7542, 0, 0.5], ["Ni", "1a", 0, 0, 0], ["Se", "2d", "1/3", "2/3", 0.5]], "relaxed_in": "r²SCAN", "starting_structure": "a calculated one from the Alexandria database"}, "ground_state": {"method": "r²SCAN", "program": "dft", "energy_above_hull_meV_per_atom": 75, "magnetic_order": "ferromagnetic", "kind_of_order_is_decided_in_this_method": false}, "notes_on_the_results": {"notes": ["The anisotropy is not settled, since the spins' response to spin–orbit coupling could not be solved.", "The remaining notes are on the crystal's structure and ground state.", "The magnetic order is undecided, since the lowest states are too close to rank with confidence. DFT often gives a metal weak moments that the real one lacks, so this one's may not be real."]}, "run_times": {"this_calculation": ["r²SCAN single point with force-theorem magnetic anisotropy, stopped by an error (9 atoms, 250 k-points, spin-polarised): 26 s on 16 vCPUs (AMD EPYC)."]}}